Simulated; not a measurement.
{"formula": "Ra2OsO4", "space_group": "I4/mmm", "property": "relaxed structure and formation energy", "method": {"name": "r²SCAN", "program": "our DFT code", "known_error": "On oxides and halides in our tests, it missed measured formation enthalpies by 0.07 eV per atom and volumes by 1% on average."}, "notes": ["A learned potential took the relaxation's first steps, and DFT finished it. No distortion of lower symmetry was looked for, except any that an order of spins or orbitals brings, so the crystal may be unstable against one.", "The values with spin–orbit coupling rest on a further run, with no atom moved and the spins started along c. All the others leave it out. In our tests on six compounds, our DFT code and VASP differed by 0.01 eV per atom on average in the coupling's effect on the formation energy.", "The hull is built from a list of measured and predicted phases of these elements, in the same method. Most of those were relaxed by a learned potential and then loosely by DFT, which in a few left the potential's cell as it was.", "In our tests the cohesive energies of 22 transition metals missed by 0.4 eV per atom on average, and a compound carries its elements' errors in proportion.", "The states at the Fermi level are averaged over about 0.1 eV.", "A label such as O1 counts that element's sites, in the structure's order.", "The formation energy is relative to bcc Ra, hcp Os and O₂ molecules.", "Our list of phases has no other structure of this formula, so none was compared.", "Nearly all the compounds of Ra from which the hull is built are copies of like elements' compounds, so a missing competing phase is likelier than usual.", "Radium has no stable isotope, so this crystal is radioactive.", "Without a U, r²SCAN can turn an insulating oxide or halide with moments into a metal.", "The magnetic orders were compared without spin–orbit coupling, which is strong on Os, and can change which is lowest.", "r²SCAN can give a metal moments that are too large, or that the real one lacks, and can choose the wrong order."], "caution": "Some of these results are doubtful; see the notes after them.", "structure": {"cell": {"a": 4.074, "c": 13.821}, "sites": [["Ra", "4e", 0, 0, 0.3554], ["Os", "2a", 0, 0, 0], ["O", "4c", 0, 0.5, 0], ["O", "4e", 0, 0, 0.1479]], "relaxed_in": "r²SCAN", "before_relaxation": {"source": "a guess, made by putting other elements into another crystal's structure, with its cell estimated from like compounds, by learned potentials and a fit to DFT's volumes", "space_group": "I4/mmm", "cell": {"a": 4.058, "c": 13.79}, "sites": [["Ra", "4e", 0, 0, 0.3565], ["Os", "2a", 0, 0, 0], ["O", "4c", 0, 0.5, 0], ["O", "4e", 0, 0, 0.1514]]}}, "values": {"formation_energy_eV_per_atom": -2.086, "energy_above_hull_meV_per_atom": 70, "cohesive_energy_eV_per_atom": 5.29, "band_gap_eV": 0.0, "states_at_fermi_level_per_eV_per_atom": 0.21, "unenhanced_sommerfeld_coefficient_mJ_per_K2_per_mol_of_atoms": 0.5, "density_g_per_cm3": 10.23, "volume_Å3_per_atom": 16.39, "magnetic_order": "antiferromagnetic", "kind_of_order_is_decided_in_this_method": false, "net_moment_μB_per_formula_unit": 0.0, "formation_energy_with_spin_orbit_eV_per_atom": -2.097, "band_gap_with_spin_orbit_eV": 0.0, "states_at_fermi_level_with_spin_orbit_per_eV_per_atom": 0.19, "dimensions_of_bonding": 3, "is_polar": false, "nearest_neighbours_Å": {"Os–O": 2.04, "Ra–O": 2.85}, "neighbours": {"Ra": "9 O (4 at 2.85, 1 at 2.87 and 4 at 2.88 Å)", "Os": "6 O at 2.04 Å [OsO₆ octahedron]", "O1": "2 Os at 2.04 Å (180° apart) and 4 Ra at 2.85 Å", "O2": "1 Os at 2.04 Å and 5 Ra (1 at 2.87 and 4 at 2.88 Å)"}, "shortest_distances_of_other_pairs_Å": {"Ra–Os": 3.51, "Ra–Ra": 4.0}, "lowest_mixture_of_other_formulas": [{"formula": "Ra11Os4O24", "space_group": "I4_1/a", "share_of_atoms": 0.857, "formation_energy_eV_per_atom": -2.256, "structure_is_by_analogy": true}, {"formula": "RaO", "space_group": "Fm-3m", "share_of_atoms": 0.088, "formation_energy_eV_per_atom": -2.527, "structure_is_by_analogy": true}, {"formula": "Os", "share_of_atoms": 0.055}], "energy_above_that_mixture_meV_per_atom": 70}, "notes_on_the_results": {"notes": ["Through its 9 O, Ra shares faces with 5 Ra and 4 Os, edges with 4 Ra, and corners with 8 Ra and 1 Os. Through its 6 O, Os shares faces with 8 Ra, and corners with 2 Ra and 4 Os (Os–O–Os 180°).", "The relaxed crystal is itself among the listed phases, one built by analogy with a form of Ba₂OsO₄.", "The magnetic order is undecided, since the states that were compared may fill their orbitals differently.", "In its magnetic order, a distortion strains the crystal by up to 0.7%, which is averaged out in the structure that is given.", "Its electrons could fill whole bands, but these overlap the next by at least 1.30 eV.", "By the formula's charges, its Os has four 5d electrons, and in an octahedron spin–orbit coupling usually leaves such an ion with no moment (J = 0). So the real crystal may well have no moments on Os, and no order of them. In our tests K₂OsBr₆ and Ba₂YIrO₆ kept their moments even with the coupling, though both are really non-magnetic (Warzanowski et al., doi:10.1103/PhysRevB.108.125120, 2023; and Hammerath et al., arXiv:1707.06027, 2017)."]}, "run_times": {"relaxation_and_ground_state": ["The learned potential PET-MAD, first guess at the structure, which DFT may not use (7 atoms): 11 s on 4 vCPUs (Intel Xeon).", "Our DFT code, r²SCAN single point, 12 runs: from 7 s (7 atoms, 147 k-points, spin-polarised, light settings) to 90 s (14 atoms, 128 k-points, spin-polarised, light settings) on 4 vCPUs, summing to 6.5 min.", "Our DFT code, r²SCAN single point, 5 runs (14 atoms, spin-polarised): from 20 s (144 k-points, light settings) to 75 s (128 k-points, light settings) on 16 vCPUs, summing to 3.5 min.", "Our DFT code, r²SCAN relaxation, 3 runs (spin-polarised): from 61 s (7 atoms, 400 k-points, 7 steps) to 2.9 min (14 atoms, 432 k-points, 6 steps) on 16 vCPUs (Intel Xeon), summing to 5.2 min.", "Our DFT code, r²SCAN single point with band energies (14 atoms, 432 k-points, bands at 282 k-points, spin-polarised): 1.9 min on 16 vCPUs (Intel Xeon).", "Our DFT code, r²SCAN single point with density of states (14 atoms, 96 k-points, 768-point k-mesh for the density of states, spin-polarised): 53 s on 16 vCPUs (Intel Xeon).", "Our DFT code, r²SCAN+SOC single point with density of states (14 atoms, 96 k-points, 768-point k-mesh for the density of states): 7.7 min on 16 vCPUs (Intel Xeon).", "Together these used 5.5 vCPU-hours."]}}